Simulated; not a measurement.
{"property": "adsorption energy", "adsorbate": "GaEt3", "adsorbate_name": "triethylgallium", "adsorbate_formula": "C6H15Ga", "surface": "θ-TaN(0001), with a full layer of NH in the places of the next N", "series": ["Adsorption of GaEt3 on NHx-ended nitrides, changing the nitride"], "definition": "The energy of the slab with one adsorbate, less those of the relaxed clean slab and the free adsorbate, so that a negative one means binding. It has no zero-point, thermal or spin–orbit term.", "method": "Plane-wave PAW DFT, with a dipole correction and Gaussian smearing of 0.2 eV, extrapolated to none. r²SCAN+rVV10 relaxed the slabs at a cutoff of 570 eV with a shifted 2×2 mesh, and their energies are single points with a shifted 3×3 mesh. rev-vdW-DF2 and vdW-DF2 each relaxed the lowest structure and its references again, with no search of its own (so a looser form may be lower in it) and with the slab scaled to its own lattice, at 510 eV (570 for vdW-DF2). The free adsorbate is in a box, at Γ with 0.01 eV of smearing, relaxed from a conformer that the learned potential OrbMol chose. The DFT code's cutoffs are the middle of a smooth edge, and its single points have its search for lower electronic states. The slab's runs have no spin.", "slab": "The slab was cut from the bulk crystal, with 7 atomic layers, and Ta outermost on both sides. The lowest 3 are held at the bulk's places. Its cell has 48 Ta, 48 N and 12 H, and one adsorbate on one side, which is 1.12 per nm².", "search": "The learned potential PET-MAD with D3 and another learned potential proposed poses from 240 starts and 48 further moves. DFT took a few steps in 10 trials, and went on to relax 4. The search was for the whole molecule, and didn't look for its reactions, whose products may lie much lower. Starts were put in contact, so a barrier may lie between the gas and a structure here.", "known_errors": "This sort of face wasn't checked against measurements. On others r²SCAN+rVV10 mostly bound small adsorbates too strongly, with mean errors of 23% for atoms, radicals and CO on bare metals, 31% for other molecules there and 41% on bare conducting compounds. Against the RPA on its own structures, on Cu, Ru, Mo and TiN, r²SCAN+rVV10 bound molecules more strongly by 0.42 eV on average (44%, in 38 cases), and atoms and radicals by 0.45 eV (12%, in 17). rev-vdW-DF2 did so by 21% and 13%. In 70 random cases, two searches that were at least as thorough as this one differed by over 0.05 eV in five (by up to 1.2 eV, or about 50%), and in a sixth only one of them found a minimum with the molecule whole. So a lower structure is missed in a few per cent or more. In 25 cases, 1.3 to 2 times the area moved the energy by 0.02 eV on average (1%), and 0.19 at most. On ten metallic faces two more held layers moved CO's and O's energies by 0.06 eV on average (2%), and by 0.13 at most.", "notes": ["θ-TaN has the structure of WC, and isn't the usual hexagonal phase, ε. Barrier films are mostly cubic or amorphous. The full, ordered layer is an idealised ending."], "adsorption_energy_eV": {"r²SCAN+rVV10": -0.87, "rev-vdW-DF2": -0.74, "vdW-DF2": -0.76}, "agreement": "The 3 functionals agree on the sign. They span 0.13 eV, or 15% of r²SCAN+rVV10's value.", "log10_of_the_desorption_rate_per_s": {"about": "Only an estimate, which takes the binding energy for the barrier. Its prefactor of 1e16 per second is assumed, and could be off by two or three powers of ten. Each 0.1 eV of error in the energy is about another, and r²SCAN+rVV10 mostly binds too strongly, so the true rate is probably higher, and may lie outside the range. A reaction may come first.", "150 °C": {"r²SCAN+rVV10": 6, "range_over_the_functionals": [6, 7]}, "300 °C": {"r²SCAN+rVV10": 8, "range_over_the_functionals": [8, 9]}}, "in_r²SCAN+rVV10": {"geometry": {"about": "A bond here is a distance within 0.4 Å of the sum of two covalent radii, or 0.3 Å with H.", "binding": "No atom of it is within bonding distance of the surface, and it has no ordinary hydrogen bond.", "pair_that_comes_nearest_to_a_bond_ang": {"adsorbate Ga to surface H": 2.82}, "height_of_its_lowest_Ga_over_the_outermost_N_ang": 3.23, "largest_move_in_the_slab_but_for_H_ang": {"Ta": 0.01}, "shortest_distance_to_its_periodic_images_ang": 3.67}, "parts_of_the_energy_eV": {"straining_the_slab": 0.01, "straining_the_adsorbate": 0.02, "between_its_periodic_images_without_the_slab": -0.03, "joining_the_two_in_those_shapes": -0.87}, "rVV10's_term_within_the_whole_eV": -0.62, "bader_charges_e": {"net_on_the_adsorbate's_atoms": -0.02}, "dipole_of_the_free_adsorbate_debye": 0.01, "work_function_clean_and_covered_eV": [2.97, 3.09], "other_relaxed_structures": [{"binding": "No atom of it is within bonding distance of the surface, and it has no ordinary hydrogen bond.", "energy_from_the_same_zero_eV": -0.83}], "structure": {"about": "In Å, from the slab's nearest atom, with z along the outward normal.", "cell_ang": [[10.15, 0.0, 0.0], [-5.075, 8.79, 0.0], [0.0, 0.0, 32.0]], "adsorbate": ["Ga 4.26 1.46 2.22", "C 1.98 -0.43 2.30", "C 3.51 -0.36 2.34", "H 1.60 -1.45 2.38", "H 1.54 0.15 3.12", "H 1.60 -0.02 1.37", "H 3.95 -0.99 1.56", "H 3.89 -0.78 3.29", "C 3.77 4.38 2.31", "C 3.06 3.02 2.34", "H 4.49 4.48 3.13", "H 4.33 4.51 1.38", "H 3.07 5.22 2.39", "H 2.50 2.91 3.28", "H 2.30 2.96 1.55", "C 7.04 0.43 2.30", "C 6.22 1.72 2.34", "H 8.11 0.61 2.39", "H 6.76 -0.25 3.12", "H 6.87 -0.12 1.37", "H 6.54 2.41 1.56", "H 6.40 2.26 3.28"], "nearest_atoms_of_the_slab": ["H 0.00 0.00 0.00", "H 7.69 -1.49 0.00", "H 5.13 5.92 0.00", "H 2.52 1.48 0.01", "H 2.56 -1.48 0.00", "H 7.69 1.47 0.00", "H 5.16 3.00 0.01", "H 2.57 4.44 0.00", "H 5.15 -0.05 0.01", "H 0.03 2.94 0.01", "H 5.13 -2.93 0.01", "H 7.66 4.42 0.01", "N 0.04 0.00 -1.01", "N 7.66 -1.46 -1.01", "N 5.12 5.87 -1.01", "N 5.12 0.00 -1.00", "N 2.58 4.41 -1.01", "N 2.58 -1.47 -1.01", "N 7.66 1.47 -1.01", "N 5.12 2.94 -1.00", "N 2.57 1.47 -1.00", "N 0.04 2.94 -1.01", "N 5.12 -2.92 -1.01", "N 7.66 4.40 -1.01", "Ta 6.81 0.01 -2.24", "Ta 1.73 0.00 -2.24", "Ta 4.27 4.40 -2.24", "Ta 1.74 2.94 -2.24"]}}, "as_the_other_functionals_relaxed_it": {"rev-vdW-DF2": {"lattice_longer_by_percent": 0.3, "distance_from_its_Ga_to_H_ang": 2.92}, "vdW-DF2": {"lattice_longer_by_percent": 2.7, "distance_from_its_Ga_to_H_ang": 3.07}}, "orbital_levels_from_the_vacuum_eV": {"about": "An empty level within 1.2 eV of the vacuum is left out.", "r²SCAN+rVV10": {"free_adsorbate": {"highest_filled": -5.84}}}, "runs_below": "They are those on the slab with its adsorbate, and any that ran out of memory. The references' had like inputs, and are left out with their warnings. The first steps were stopped after six on purpose, which the DFT code can call a failure.", "run_times": ["relaxations with a learned potential, and not DFT (130 atoms): 51 s on one shared H100.", "search for poses with the learned potential PET-MAD-S 1.6.0 and D3 (130 atoms): 1,161 s on 16 vCPUs (Intel Xeon).", "r²SCAN+rVV10 first steps from several poses in the DFT code, 3 runs (130 atoms): 912 to 2,792 s each on 8 vCPUs (AMD EPYC, Intel Xeon).", "r²SCAN+rVV10 relaxation (130 atoms): 271 s on 8 vCPUs (Intel Xeon).", "run in the DFT code that needed more memory, 2 runs: 1,282 to 2,012 s each on 8 vCPUs (AMD EPYC, Intel Xeon).", "r²SCAN+rVV10 single point (130 atoms): 631 s on 16 vCPUs (Intel Xeon).", "r²SCAN+rVV10 single point, 3 runs (130 atoms): 786 to 1,274 s each on 8 vCPUs (AMD EPYC, Intel Xeon).", "rev-vdW-DF2 relaxation (130 atoms): 379 s on 8 vCPUs (Intel Xeon).", "rev-vdW-DF2 single point (130 atoms): 521 s on 8 vCPUs (Intel Xeon).", "vdW-DF2 relaxation (130 atoms): 540 s on 8 vCPUs (Intel Xeon).", "vdW-DF2 single point (130 atoms): 747 s on 8 vCPUs (Intel Xeon)."]}